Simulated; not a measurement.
{"film": "amorphous InGaZnO₄ (cooled at 270 K/ps)", "defect": "two H in an oxygen vacancy", "method": "Plane-wave PAW DFT in VASP 6.6.1, with the potentials In_d, Ga_d_GW, Zn, O and H, at 450 eV, in a periodic amorphous cell of about 72 metal atoms, made self-consistent at the one k-point (¼, ¼, ¼). Each run begins with a rough one in PBEsol, which in a charged cell gives a BRMIX warning, as it starts from neutral atoms. Every run is a single point at a structure that r²SCAN relaxed in our DFT code, in a cell that a learned potential had quenched. A defect's structure is a minimum from a search about one site. It needn't be the lowest there, nor its charge the stable one. The cell has one defect for about 100 O, and a uniform background cancels any charge. Its O are matched to the perfect film's by the least movement, which also names any vacant site, and a distance from the defect is from the nearest of that site and its H. r²SCAN and LAK are meta-GGAs, and HSE06 is a screened hybrid. A shift is a core electron's binding energy, as XPS sees it, less its element's mean in the perfect cell. An initial-state shift has no hole, and is that of the depth of r²SCAN's 1s level, for the metals too. A shift with the hole comes from the cost in total energy of taking an electron from one atom's O 1s, In 3d, Ga 2p or Zn 2p shell and out of the cell, while the valence electrons relax, without spin, and the atoms and the other core electrons are held. That cost less the 1s level's depth is set against its mean over eight O, or two atoms of that metal, drawn at random from the perfect cell, and the difference is added to the initial-state shift. A defect's cell is aligned with the perfect one on the levels of the half of the atoms that lie furthest from the defect. The atoms described are any hydroxyl's O, the nearest metal to any H on metal and, where electrons are trapped, the nearby metal or pair of metals whose spheres gain most s electrons in r²SCAN. Beside an H, those must also match the metals that hold the electrons in our DFT code. If that leaves no O or no metal, the most changed one is added, which is that within 4 Å whose 1s level the defect moves most, up or down. In, Ga and Zn count as bonded to O within 2.65, 2.35 and 2.5 Å, and to H within 2.45, 2.2 and 2.25, and H to O within 1.3.", "film's_making": "The film is modelled by 8 cubic, periodic and stoichiometric cells of 168 atoms, with no surface and no hydrogen of their own. A learned potential cooled each from a melt, at 270 K/ps from 1,900 to 700 K, at no pressure. r²SCAN relaxed the cells to zero pressure, though a cube keeps a shear stress of about 1 GPa, and aged them: it put a vacancy (neutral, and +2) or a proton at each O, or a hydride beside each metal atom, relaxed, undid that and relaxed again, and kept any form that was over 0.04 eV lower with no O–O or metal–metal bond. A wider search can still find lower ones. A sputtered or ALD film isn't made so, and its structure may differ.", "known_errors": "An initial-state shift can have the wrong sign beside a defect: in our first 450 or so defects, r²SCAN's hole added 0.4 to 1.0 eV at a hydroxyl, and took 0.3 to 1.0 eV from a metal with trapped electrons, 0.2 ± 0.1 from a hydride's metal and 0.1 ± 0.2 from an O beside a vacancy. Beside a charged defect that was alone, with no free carriers, the shifts would be roughly 0.2 eV higher for each positive charge and lower for each negative one, which can be 100% of them, and that isn't added. The few drawn atoms leave the zero of the shifts with a hole unsure by about 0.04 eV, or 8% of a shift of 0.5 eV. In five defects' cells, a cutoff of 600 eV or four k-points moved r²SCAN's shifts by at most 0.01 eV, or 2% of their mean size. Between gases, such shifts were within about 5% of those of PySCF with all electrons, though each metal had only two or three gases. No larger cell was tried, and no second code has repeated a film.", "lab_check": "Against hydroxyls' measured O 1s shifts in eight crystalline hydroxides and oxyhydroxides, r²SCAN's were 14% (0.16 eV) off on average, mostly too small, which passes our bar of 25%. LAK's and HSE06's were 12% off. In amorphous InGaZnO₄, ZnGa₂O₄ and ZnAl₂O₄, seven separations of O 1s from a metal's line, less the same in that metal's own oxide, were 92% (0.23 eV) off in r²SCAN, which misses that bar, though the sources themselves scatter by 0.1 to 0.3 eV. The shifts of metal–metal bonds in GaSe and InSe had the right sign and were 33% too small, but are too few for a test. No shift at a vacancy or a hydride was checked.", "series": "XPS shifts: pairs of H in oxygen vacancies in amorphous InGaZnO₄ (cooled at 270 K/ps)", "cell": {"name": "cell 5, site 122", "atoms_with_no_defect": "In24 Ga24 Zn24 O96", "side_Å": 12.91, "film's_density_g/cm³": 5.75}, "charge": "0", "hydrogen_is": "two H on metals", "metals_about_the_vacant_site_in_the_perfect_film": "Ga2Zn", "atoms_within_4_Å_of_the_defect_or_described_below,_by_their_numbers_in_this_cell,_xyz_in_Å": "the vacant site: -0.15 -0.43 -2.69; H 167: 0.00 0.00 0.00; H 168: 0.20 -0.09 -2.63; Ga 33: 1.05 0.28 1.19; Ga 31: 1.77 -0.18 -2.21; Zn 50: -1.21 0.51 -1.54; Ga 27: -1.58 -0.73 -4.38; O 130: -0.63 -2.24 -4.07; O 106: -2.53 0.47 -3.22; O 150: 2.03 1.24 -1.10; O 123: 0.05 1.66 2.07; O 148: 1.62 -1.42 1.60; O 131: -2.40 -0.90 -0.84; Zn 53: 1.05 -2.57 0.05; O 153: 2.17 -1.73 -1.40; O 133: -0.84 2.38 -1.35; Zn 61: -1.03 2.61 0.60; O 107: 2.94 0.21 -3.67; O 88: -1.00 0.72 -5.27; O 89: 2.57 1.39 1.46; O 80: -1.87 -0.69 2.61; O 92: -2.66 1.57 1.28; O 129: -0.63 -3.29 0.54; In 15: -3.37 -0.49 1.10; In 20: 0.99 -3.40 -4.37; In 18: 1.24 3.17 -1.48; O 72: 1.35 -0.57 -6.06; O 138: 1.13 3.42 -3.49; Zn 64: -2.24 -2.96 -0.34; In 0: -3.92 -0.74 -2.31; Ga 37: 2.94 -0.88 -5.18; Ga 30: 0.46 1.43 -6.15; O 105: -3.11 -1.76 -4.75; In 8: -1.65 1.34 3.24; O 145: 0.67 3.83 0.38", "about_this_form": ["The perfect film here is a lower form of the cell, to which the search for this defect led, though the drawn atoms are the first form's.", "The film doesn't go back once this defect is undone, so its changes include a lasting rearrangement."], "atoms": [{"line": "O 1s of atom 150", "is": "the most changed O within 4 Å", "neighbours_(and_how_many_O_each_metal_has)": "Ga at 1.82 Å (3 O), Ga at 1.95 Å (5 O), In at 2.12 Å (5 O)", "from_the_defect_Å": 2.63, "in_the_perfect_film": "Ga at 1.84 Å (4 O), Ga at 1.96 Å (4 O), In at 2.24 Å (5 O)", "moved_from_there_Å": 0.59, "initial-state_shift_in_r²SCAN_eV": -0.14, "of_which_the_change_from_the_perfect_film_eV": -1.01, "shift_with_the_hole_eV": {"r²SCAN": 0.06, "LAK": 0.06, "HSE06": 0.06}}, {"line": "Ga 2p of atom 33", "is": "the nearest metal to an H on metal", "neighbours": "O at 1.84, 1.90 and 1.92 Å; H at 1.61 Å; nearest metal Zn at 3.08 Å", "from_the_defect_Å": 1.62, "in_the_perfect_film": "O at 1.80, 1.85, 1.85 and 1.96 Å; nearest metal Ga at 3.08 Å", "moved_from_there_Å": 0.37, "initial-state_shift_in_r²SCAN_eV": 0.19, "of_which_the_change_from_the_perfect_film_eV": -0.31, "shift_with_the_hole_eV": {"r²SCAN": 0.05, "LAK": 0.03, "HSE06": 0.05}}, {"line": "Ga 2p of atom 31", "is": "the nearest metal to an H on metal", "neighbours": "O at 1.80, 1.82 and 1.91 Å; H at 1.63 Å; nearest metal Zn at 3.13 Å", "from_the_defect_Å": 1.63, "in_the_perfect_film": "O at 1.84, 1.84, 1.85 and 1.90 Å; nearest metal In at 2.99 Å", "moved_from_there_Å": 0.17, "initial-state_shift_in_r²SCAN_eV": 0.18, "of_which_the_change_from_the_perfect_film_eV": -0.3, "shift_with_the_hole_eV": {"r²SCAN": 0.08, "LAK": 0.03, "HSE06": 0.09}}], "other_atoms_within_4_Å": {"columns": "the atom (and its neighbours), its distance from the defect in Å, its initial-state shift in r²SCAN, and the change in that from the perfect film, in eV", "rows": ["Zn 50 (3 O and 2 H, was 4 O) 1.83 1.11 0.73", "Ga 27 (4 O, was 5 O) 2.23 0.19 0.41", "O 130 (InGaZn) 2.32 0.12 0.28", "O 106 (In2GaZn) 2.61 0.73 0.50", "O 123 (In2GaZn) 2.66 0.28 -0.28", "O 148 (InGaZn) 2.68 -0.24 -0.60", "O 131 (In2Zn2) 2.69 0.46 0.11", "Zn 53 (4 O) 2.78 -0.10 -0.48", "O 153 (InGaZn, was In2GaZn) 2.84 -0.18 -0.89", "O 133 (In2Zn2) 2.86 0.02 -0.12", "Zn 61 (5 O) 2.87 0.11 0.03", "O 107 (Ga3) 2.94 0.95 -0.25", "O 88 (Ga2Zn) 2.95 0.03 0.50", "O 89 (In2Ga2) 3.27 0.37 -0.32", "O 80 (In2Ga) 3.28 -0.23 0.07", "O 92 (In2Zn2) 3.34 -0.21 -0.02", "O 129 (Zn3) 3.39 -0.56 -0.21", "In 15 (5 O) 3.58 0.15 0.05", "In 20 (4 O) 3.60 0.22 -0.17", "In 18 (5 O) 3.62 -0.05 -0.37", "O 72 (Ga3, was Ga3Zn) 3.64 0.28 0.09", "O 138 (InGaZn) 3.73 0.18 -0.08", "Zn 64 (4 O) 3.73 0.14 -0.08", "In 0 (4 O, was 5 O) 3.81 0.63 0.19", "Ga 37 (4 O) 3.82 0.59 -0.08", "Ga 30 (5 O) 3.84 0.29 0.36", "O 105 (InGaZn, was In2GaZn) 3.84 0.12 0.02", "In 8 (6 O) 3.88 0.00 0.04", "O 145 (In3Zn) 3.91 -0.32 -0.07"]}, "initial-state_shifts_in_r²SCAN_of_the_cell's_95_O": {"mean_change_from_the_perfect_film_of_the_18_within_4_Å_eV": -0.13, "greatest_eV": {"here": 1.08, "at_the_same_sites_in_the_perfect_film": 1.19}, "number_over_+0.8_eV": {"here": 3, "at_the_same_sites_in_the_perfect_film": 4}}, "mean_seconds_for_one_hole_on_16_vCPUs,_with_the_last_two_starting_from_r²SCAN's_orbitals": {"the start in PBEsol": 281, "r²SCAN": 514, "LAK": 563, "HSE06": 2974}, "run_times": ["r²SCAN ground state, with core levels and field gradients, in VASP, 2 runs (168 to 169 atoms): 758 to 1,267 s each on 16 vCPUs (AMD EPYC, Intel Xeon).", "single points with a core hole in r²SCAN, then LAK, then HSE06, in VASP, 3 runs (169 atoms): 4,089 to 4,635 s each on 16 vCPUs (AMD EPYC, Intel Xeon).", "LAK ground state, with core levels and field gradients, in VASP (169 atoms): 1,202 s on 16 vCPUs (AMD EPYC).", "HSE06 ground state, with core levels and field gradients, in VASP (169 atoms): 3,313 s on 16 vCPUs (AMD EPYC)."]}